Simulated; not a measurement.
{"formula": "C4H15NO12Si5", "space_group": "P2_1", "property": "relaxed structure and formation energy", "method": {"name": "r²SCAN+rVV10", "program": "dft", "known_error": "On molecular and organic crystals with hydrogen in our tests, none with a Hubbard U, it put 14 formation energies 0.1 eV per atom below their measured enthalpies, and made volumes 5% too small, on average. Its competing phases and elements may have used any of our builds. Put on one zero, their energies agreed within 0.13 meV per atom in nine of ten, but about one magnetic run in fifty ended in another state."}, "notes": ["The hull is built from a list of measured and predicted phases of these elements, in the same method. Most of those were relaxed by a learned potential and then loosely by DFT, which in a few left the potential's cell as it was.", "The formation energy leaves out zero-point energy, which matters with so much hydrogen.", "An organic compound can lie far above the hull and still keep, since its bonds change only over high barriers.", "The groups are judged by their atoms' distances, and leave out bonds to metals.", "A label such as H1 counts that element's sites, in the structure's order.", "The formation energy is relative to N₂ molecules, H₂ molecules, diamond Si, graphite and O₂ molecules.", "The gap in r²SCAN+rVV10 is typically 20 to 30% too narrow, by our tests."], "caution": "Some of these results are doubtful; see the notes after them.", "structure": {"cell": {"a": 8.563, "b": 9.174, "c": 8.865, "beta": 93.79}, "sites": [["N", "2a", 0.2411, -0.0086, 0.2279], ["H", "2a", -0.0041, 0.9689, 0.2145], ["H", "2a", 0.0735, 1.0465, 0.0514], ["H", "2a", 0.1406, 0.145, 0.3701], ["H", "2a", 0.0947, 0.8548, 0.0884], ["H", "2a", 0.2206, 0.2186, 0.205], ["H", "2a", 0.166, 0.5172, 0.1448], ["H", "2a", 0.1635, 0.8826, 0.4181], ["H", "2a", 0.2767, 0.3483, 0.9796], ["H", "2a", 0.2837, 0.6018, 0.9614], ["H", "2a", 0.3546, 0.0687, 0.0414], ["H", "2a", 0.3482, 0.159, 0.3611], ["H", "2a", 0.2683, 0.7727, 0.2934], ["H", "2a", 0.373, 0.8763, 0.0745], ["H", "2a", 0.372, -0.1007, 0.4153], ["H", "2a", 0.4821, 0.0017, 0.1939], ["Si", "2a", 0.0278, 1.0074, 0.6791], ["Si", "2a", 0.2667, 0.7601, 0.7464], ["Si", "2a", 0.2695, 0.5031, 0.5288], ["Si", "2a", 0.2888, 0.2319, 0.7511], ["Si", "2a", 0.456, 0.4948, 0.2281], ["C", "2a", 0.09, 0.9632, 0.1382], ["C", "2a", 0.2372, 0.1399, 0.2966], ["C", "2a", 0.2631, 0.8784, 0.3483], ["C", "2a", 0.3731, -0.0162, 0.1263], ["O", "2a", 0.0638, 0.5551, 0.1782], ["O", "2a", 0.0845, 0.5031, 0.477], ["O", "2a", 0.1087, 0.8478, 0.6912], ["O", "2a", 0.1637, 0.1273, 0.6585], ["O", "2a", 0.2301, 0.2672, 0.9156], ["O", "2a", 0.2246, 0.6716, 0.893], ["O", "2a", 0.3314, 0.4819, 0.0881], ["O", "2a", 0.3165, 0.6575, 0.607], ["O", "2a", 0.3078, 0.378, 0.6524], ["O", "2a", 0.3742, 0.4744, 0.3882], ["O", "2a", 0.4098, 0.8714, 0.7789], ["O", "2a", 0.4589, 0.1538, 0.7636]], "relaxed_in": "r²SCAN+rVV10", "before_relaxation": {"source": "a calculated one from the Open Quantum Materials Database", "space_group": "P2_1", "cell": {"a": 8.525, "b": 9.23, "c": 8.728, "beta": 96.03}, "sites": [["N", "2a", 0.2314, 0, 0.2315], ["H", "2a", 0.0074, 0.9219, 0.2667], ["H", "2a", 0.0328, 0.9647, 0.0698], ["H", "2a", 0.1067, 0.1503, 0.3567], ["H", "2a", 0.1187, 0.8035, 0.1552], ["H", "2a", 0.125, 0.1987, 0.1596], ["H", "2a", 0.1488, 0.5019, 0.1395], ["H", "2a", 0.2194, 0.9056, 0.4499], ["H", "2a", 0.2635, 0.3667, 0.9678], ["H", "2a", 0.2682, 0.6146, 0.9798], ["H", "2a", 0.2853, 0.0601, 0.0111], ["H", "2a", 0.2925, 0.2131, 0.303], ["H", "2a", 0.3645, 0.8289, 0.3393], ["H", "2a", 0.3708, 0.891, 0.0818], ["H", "2a", 0.3973, 0.0028, 0.4288], ["H", "2a", 0.4491, 0.0612, 0.157], ["Si", "2a", 0.036, 0.996, 0.6747], ["Si", "2a", 0.2766, 0.7582, 0.7579], ["Si", "2a", 0.2798, 0.4977, 0.5302], ["Si", "2a", 0.2905, 0.2301, 0.7459], ["Si", "2a", 0.4486, 0.4999, 0.2171], ["C", "2a", 0.0865, 0.9158, 0.1765], ["C", "2a", 0.1851, 0.1521, 0.2653], ["C", "2a", 0.3088, 0.9292, 0.3727], ["C", "2a", 0.3429, 0.0026, 0.1109], ["O", "2a", 0.0373, 0.5242, 0.1665], ["O", "2a", 0.091, 0.5016, 0.4795], ["O", "2a", 0.1239, 0.8392, 0.6668], ["O", "2a", 0.1682, 0.1185, 0.6514], ["O", "2a", 0.212, 0.2919, 0.8914], ["O", "2a", 0.2246, 0.7031, 0.9192], ["O", "2a", 0.3085, 0.4835, 0.0812], ["O", "2a", 0.3307, 0.6303, 0.6459], ["O", "2a", 0.3317, 0.3487, 0.618], ["O", "2a", 0.3784, 0.5098, 0.3836], ["O", "2a", 0.428, 0.8657, 0.7794], ["O", "2a", 0.4578, 0.1516, 0.8024]]}}, "values": {"formation_energy_eV_per_atom": -1.466, "energy_above_hull_meV_per_atom": 57, "cohesive_energy_eV_per_atom": 4.95, "band_gap_eV": 6.06, "gap_is_direct": true, "least_direct_gap_eV": 6.06, "density_g_per_cm3": 1.96, "volume_Å3_per_atom": 9.39, "magnetic_order": "none", "covalent_groups_of_non_metals_per_formula_unit": {"C4H12N": 1}, "dimensions_of_bonding": 2, "is_polar": true, "nearest_neighbours_Å": {"H–O": 1.0, "H–C": 1.09, "N–C": 1.49, "Si–O": 1.59}, "neighbours": {"N": "4 C (3 at 1.49 and 1 at 1.50 Å)", "H1, H2, H3, H4, H5, H7, H10, H11, H12, H13, H14 and H15": "1 C at 1.09 Å", "H6, H8 and H9": "1 O at 1.00 Å, facing 1 O at 1.57 to 1.61 Å (O–H···O 164 to 173°)", "Si1, Si2, Si3, Si4 and Si5": "4 O at 1.59 to 1.63 Å [SiO₄ tetrahedron, angles 105 to 115°]", "C1, C2, C3 and C4": "3 H at 1.09 Å and 1 N at 1.49 to 1.50 Å", "O1, O5 and O6": "1 H at 1.00 Å and 1 Si at 1.59 to 1.61 Å", "O2, O3, O4, O8, O9, O10 and O12": "2 Si at 1.60 to 1.63 Å (139 to 162° apart)", "O7": "3 H (1 at 1.57 and 2 at 1.61 Å) (bonded to other atoms) and 1 Si at 1.59 Å", "O11": "2 Si at 1.61 and 1.62 Å (167° apart)"}, "shortest_distances_of_other_pairs_Å": {"Si–Si": 3.04}, "lowest_mixture_of_other_formulas": [{"formula": "SiO2", "space_group": "P3_221", "share_of_atoms": 0.405, "formation_energy_eV_per_atom": -3.055, "structure_is_from": "the Materials Project"}, {"formula": "CH4", "space_group": "I-43m", "share_of_atoms": 0.27, "formation_energy_eV_per_atom": -0.258, "structure_is_from": "the Materials Project"}, {"formula": "NH3·H2O", "space_group": "Pbca", "share_of_atoms": 0.189, "formation_energy_eV_per_atom": -0.675}, {"formula": "H2O", "space_group": "R-3", "share_of_atoms": 0.081, "formation_energy_eV_per_atom": -1.067, "structure_is_from": "the Materials Project"}, {"formula": "C", "share_of_atoms": 0.054}], "energy_above_that_mixture_meV_per_atom": 57}, "notes_on_the_results": {"notes": ["DFT reaches this structure both by itself and after a learned potential has taken the relaxation's first steps. No distortion of lower symmetry was looked for, except any that an order of spins or orbitals brings, so the crystal may be unstable against one.", "The crystal's relaxation moved far from the starting structure.", "Through their 4 O, Si1, Si2, Si4 and Si5 each share corners with 3 Si (Si–O–Si 139 to 167°). Through its 4 O, Si3 shares corners with 4 Si (Si–O–Si 139 to 162°). That count leaves out N and C.", "The strongest bonds, judged by their lengths, form layers and separate C₄H₁₂N groups, and the shortest contact between those is H–O at 1.61 Å. That joins two of one kind of part, and not parts of different kinds. Between atoms other than H it is O–O at 2.58 Å.", "No moments survive from a start with parallel spins.", "The band gap is direct, at Γ."]}, "run_times": {"relaxation_and_ground_state": ["The learned potential PET-MAD, first guess at the structure, which DFT may not use (74 atoms): 46 s on 4 vCPUs (AMD EPYC).", "r²SCAN+rVV10 single point, 2 runs (74 atoms, 16 k-points, spin-polarised): 26 to 30 s each on 16 vCPUs (AMD EPYC).", "r²SCAN+rVV10 relaxation, 3 runs (74 atoms): from 38 s (60 k-points, 2 steps) to 54 s (16 k-points, 12 steps) on 16 vCPUs (AMD EPYC), summing to 2.2 min.", "r²SCAN+rVV10 single point with band energies, 2 runs (74 atoms, 16 k-points): 14 s (bands at 6 k-points) and 52 s (bands at 68 k-points) on 16 vCPUs (AMD EPYC).", "Together these used 71 vCPU-minutes."]}}